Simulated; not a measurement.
{"formula": "C14H20O2", "space_group": "P2_1/c", "property": "relaxed structure and formation energy", "method": {"name": "r²SCAN+rVV10", "program": "dft", "known_error": "On molecular and organic crystals with hydrogen in our tests, none with a Hubbard U, it put 14 formation energies 0.1 eV per atom below their measured enthalpies, and made volumes 5% too small, on average. Its competing phases and elements may have used any of our builds. Put on one zero, their energies agreed within 0.13 meV per atom in nine of ten, but about one magnetic run in fifty ended in another state."}, "notes": ["The hull is built from a list of measured and predicted phases of these elements, in the same method. Most of those were relaxed by a learned potential and then loosely by DFT, which in a few left the potential's cell as it was.", "The formation energy leaves out zero-point energy, which matters with so much hydrogen.", "The cohesive energy is relative to free atoms, and not to free molecules.", "An organic compound can lie far above the hull and still keep, since its bonds change only over high barriers.", "The groups are judged by their atoms' distances, and leave out bonds to metals.", "A label such as C1 counts that element's sites, in the structure's order.", "The formation energy is relative to graphite, H₂ molecules and O₂ molecules.", "Our list of phases has no other structure of this formula, so none was compared."], "caution": "Some of these results are doubtful; see the notes after them.", "structure": {"cell": {"a": 6.649, "b": 10.103, "c": 10.972, "beta": 121.41}, "sites": [["C", "4e", 0.0553, 0.2678, 0.2412], ["C", "4e", 0.0633, 0.6005, 0.6127], ["C", "4e", 0.1433, 0.7994, 0.232], ["C", "4e", 0.1572, 0.0516, 0.9624], ["C", "4e", 0.2191, 0.67, 0.1928], ["C", "4e", 0.2327, 0.5506, 0.5731], ["C", "4e", 0.3514, 0.6432, 0.871], ["H", "4e", -0.0096, 0.1976, 0.1533], ["H", "4e", 0.0735, 0.6286, 0.0937], ["H", "4e", 0.117, 0.1442, 0.7127], ["H", "4e", 0.2069, 0.2227, 0.3344], ["H", "4e", 0.2692, 0.5977, 0.2779], ["H", "4e", 0.2942, 0.0811, 0.9423], ["H", "4e", 0.3003, 0.551, 0.8998], ["H", "4e", 0.3691, 0.6854, 0.1799], ["H", "4e", 0.4015, 0.7141, 0.9574], ["H", "4e", 0.5037, 0.6242, 0.8612], ["O", "4e", 0.4331, 0.5955, 0.6278]], "relaxed_in": "r²SCAN+rVV10", "before_relaxation": {"source": "a measured one from the Crystallography Open Database", "space_group": "P2_1/c", "cell": {"a": 6.731, "b": 10.04, "c": 11.802, "beta": 122.07}, "sites": [["C", "4e", 0.0587, 0.2447, 0.2749], ["C", "4e", 0.0604, 0.6088, 0.5981], ["C", "4e", 0.1381, 0.7798, 0.2016], ["C", "4e", 0.1516, 0.0529, 0.9636], ["C", "4e", 0.2003, 0.6552, 0.1508], ["C", "4e", 0.2278, 0.5563, 0.5625], ["C", "4e", 0.3507, 0.6745, 0.8349], ["H", "4e", 0.004, 0.169, 0.211], ["H", "4e", 0.041, 0.623, 0.058], ["H", "4e", 0.105, 0.172, 0.741], ["H", "4e", 0.208, 0.215, 0.365], ["H", "4e", 0.242, 0.586, 0.217], ["H", "4e", 0.2695, 0.0792, 0.9465], ["H", "4e", 0.314, 0.593, 0.871], ["H", "4e", 0.342, 0.668, 0.143], ["H", "4e", 0.392, 0.747, 0.904], ["H", "4e", 0.486, 0.656, 0.827], ["O", "4e", 0.4261, 0.601, 0.6113]]}}, "values": {"formation_energy_eV_per_atom": -0.18, "energy_above_hull_meV_per_atom": 141, "cohesive_energy_eV_per_atom": 4.63, "band_gap_eV": 1.7, "gap_is_direct": false, "least_direct_gap_eV": 1.77, "density_g_per_cm3": 1.16, "volume_Å3_per_atom": 8.74, "magnetic_order": "none", "covalent_groups_of_non_metals_per_formula_unit": {"C14H20O2": 1}, "dimensions_of_bonding": 0, "is_polar": false, "nearest_neighbours_Å": {"C–H": 1.08, "C–O": 1.23, "C–C": 1.35}, "neighbours": {"C1, C5 and C7": "3 H at 1.09 Å and 1 C at 1.53 to 1.54 Å", "C2": "3 C (1 at 1.35, 1 at 1.49 and 1 at 1.51 Å)", "C3": "4 C (1 at 1.51, 1 at 1.53 and 2 at 1.54 Å)", "C4": "1 H at 1.08 Å and 2 C at 1.35 and 1.47 Å (C–C–C 124°)", "C6": "1 O at 1.23 Å and 2 C at 1.47 and 1.49 Å", "H1, H2, H3, H4, H5, H6, H7, H8, H9 and H10": "1 C at 1.08 to 1.09 Å", "O": "1 C at 1.23 Å"}, "lowest_mixture_of_other_formulas": [{"formula": "CH4", "space_group": "I-43m", "share_of_atoms": 0.556, "formation_energy_eV_per_atom": -0.258, "structure_is_from": "the Materials Project"}, {"formula": "C", "share_of_atoms": 0.278}, {"formula": "H2O", "space_group": "R-3", "share_of_atoms": 0.167, "formation_energy_eV_per_atom": -1.067, "structure_is_from": "the Materials Project"}], "energy_above_that_mixture_meV_per_atom": 141}, "measured": ["Measured at 173 K: a = 6.731 Å, b = 10.040 Å, c = 11.802 Å and β = 122.07° (Hayashi et al., Organic letters, 2007; COD 1505620). The relaxed volume is 6.9% smaller. In the measured cell, the relaxed fractional coordinates put the farthest atom 0.70 Å from its measured place."], "notes_on_the_results": {"notes": ["DFT reaches this structure both by itself and after a learned potential has taken the relaxation's first steps. No distortion of lower symmetry was looked for, except any that an order of spins or orbitals brings, so the crystal may be unstable against one.", "The crystal's relaxation moved far from the starting structure.", "Its volume ends 7% smaller and its cell's c ends 7% shorter than in the measured structure from which it began. The calculation leaves out thermal and zero-point expansion.", "The strongest bonds, judged by their lengths, form separate C₁₄H₂₀O₂ groups, and the shortest contact between those is H–O at 2.31 Å. Between atoms other than H it is C–O at 3.23 Å.", "No moments survive from a start with parallel spins.", "The band gap is indirect, from the zone-boundary point k = (0.5, 0, 0) to Γ. The least direct gap lies at a point near k = (0.46, 0, −0.64). Here k is in the reciprocal axes of the conventional cell.", "In our tests on crystals of molecules, so narrow a gap in r²SCAN+rVV10 was typically 25 to 40% narrower than HSE06's, which may itself be too narrow."]}, "run_times": {"relaxation_and_ground_state": ["The learned potential PET-MAD, first guess at the structure, which DFT may not use (72 atoms): 21 s on 4 vCPUs (AMD EPYC).", "r²SCAN+rVV10 single point, 2 runs (72 atoms, 16 k-points, spin-polarised): 13 to 23 s each on 16 vCPUs (Intel Xeon).", "r²SCAN+rVV10 relaxation, 5 runs (72 atoms): from 9 s (20 k-points, 2 steps) to 30 s (16 k-points, 16 steps) on 16 vCPUs (Intel Xeon), summing to 91 s.", "r²SCAN+rVV10 single point with band energies, 3 runs (72 atoms, 20 k-points): from 12 s (bands at 10 k-points) to 42 s (bands at 69 k-points) on 16 vCPUs (Intel Xeon), summing to 69 s.", "Together these used 54 vCPU-minutes."]}}